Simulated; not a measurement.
{"formula": "HfTiB3", "space_group": "Cmcm", "property": "relaxed structure and formation energy", "method": {"name": "r²SCAN", "program": "dft", "known_error": "On alloys and other crystals with few anions or none in our tests, it missed measured formation enthalpies by 0.05 eV per atom and volumes by 1.5% on average. Its competing phases and elements may have used any of our builds. Put on one zero, their energies agreed within 0.13 meV per atom in nine of ten, but about one magnetic run in fifty ended in another state."}, "notes": ["A learned potential took the relaxation's first steps, and DFT finished it. No distortion of lower symmetry was looked for, except any that an order of spins or orbitals brings, so the crystal may be unstable against one.", "The values with spin–orbit coupling rest on a further run, with no atom moved. All the others leave it out.", "The hull is built from a list of measured and predicted phases of these elements, in the same method. Most of those were relaxed by a learned potential and then loosely by DFT, which in a few left the potential's cell as it was.", "In our tests the cohesive energies of 22 transition metals missed by 0.4 eV per atom on average, and a compound carries its elements' errors in proportion.", "The states at the Fermi level are averaged over about 0.1 eV.", "A label such as B1 counts that element's sites, in the structure's order.", "The formation energy is relative to hcp Hf, ω-Ti (lower in r²SCAN than its usual form) and α-rhombohedral B."], "structure": {"cell": {"a": 3.337, "b": 19.897, "c": 3.098}, "sites": [["Hf", "4c", 0, 0.2003, 0.25], ["Ti", "4c", 0, 0.9346, 0.25], ["B", "4c", 0, 0.3459, 0.25], ["B", "4c", 0, 0.5217, 0.25], ["B", "4c", 0, 0.6096, 0.25]], "relaxed_in": "r²SCAN", "before_relaxation": {"source": "a calculated one from the Alexandria database", "space_group": "Cmcm", "cell": {"a": 3.344, "b": 19.99, "c": 3.102}, "sites": [["Hf", "4c", 0, 0.2, 0.25], ["Ti", "4c", 0, 0.9348, 0.25], ["B", "4c", 0, 0.3463, 0.25], ["B", "4c", 0, 0.5217, 0.25], ["B", "4c", 0, 0.6094, 0.25]]}}, "values": {"formation_energy_eV_per_atom": -0.94, "energy_above_hull_meV_per_atom": 59, "cohesive_energy_eV_per_atom": 6.86, "band_gap_eV": 0.0, "states_at_fermi_level_per_eV_per_atom": 0.35, "unenhanced_sommerfeld_coefficient_mJ_per_K2_per_mol_of_atoms": 0.82, "density_g_per_cm3": 8.36, "volume_Å3_per_atom": 10.28, "magnetic_order": "none", "formation_energy_with_spin_orbit_eV_per_atom": -0.942, "band_gap_with_spin_orbit_eV": 0.0, "states_at_fermi_level_with_spin_orbit_per_eV_per_atom": 0.35, "dimensions_of_bonding": 3, "is_polar": false, "nearest_neighbours_Å": {"B–B": 1.75, "Ti–B": 2.41, "Hf–B": 2.45}, "neighbours": {"Hf": "7 B (4 at 2.45, 2 at 2.46 and 1 at 2.90 Å), 8 Hf (4 at 3.02, 2 at 3.10 and 2 at 3.34 Å) and 2 Ti at 3.10 Å", "Ti": "12 B (2 at 2.41, 2 at 2.43 and 8 at 2.44 Å), 6 Ti (2 at 3.03, 2 at 3.10 and 2 at 3.34 Å) and 2 Hf at 3.10 Å", "B1": "2 B at 1.78 Å (120° apart), 2 Ti at 2.43 Å and 5 Hf (4 at 2.45 and 1 at 2.90 Å)", "B2": "3 B (1 at 1.75 and 2 at 1.77 Å) and 6 Ti (2 at 2.41 and 4 at 2.44 Å)", "B3": "3 B (1 at 1.75 and 2 at 1.78 Å), 4 Ti at 2.44 Å and 2 Hf at 2.46 Å"}, "lowest_mixture_of_other_formulas": [{"formula": "HfB2", "space_group": "P6/mmm", "share_of_atoms": 0.6, "formation_energy_eV_per_atom": -1.07, "structure_is_from": "the Materials Project"}, {"formula": "TiB", "space_group": "Pnma", "share_of_atoms": 0.4, "formation_energy_eV_per_atom": -0.893, "structure_is_from": "the Materials Project"}], "energy_above_that_mixture_meV_per_atom": 59}, "notes_on_the_results": {"notes": ["Another structure of this formula, one built by analogy with a form of HfNbB₃, in space group Cmcm too but with its atoms arranged differently, lies 51 meV per atom below the crystal. That structure has a formation energy of −0.992 eV per atom and 10.2 Å³ per atom, and is listed with 10 atoms in its primitive cell. On its own mesh of k-points, that structure's gap is zero in r²SCAN.", "No lower state came from starting with parallel or opposed spins."]}, "run_times": {"relaxation_and_ground_state": ["The learned potential PET-MAD, first guess at the structure, which DFT may not use (10 atoms): 10 s on 4 vCPUs (AMD EPYC).", "r²SCAN single point, 9 runs (10 atoms): from 6 s (324 k-points, light settings) to 13 s (324 k-points, spin-polarised, light settings) on 4 vCPUs (AMD EPYC), summing to 92 s.", "r²SCAN single point, 4 runs (20 atoms, spin-polarised, light settings): from 12 s (168 k-points) to 16 s (162 k-points) on 16 vCPUs (AMD EPYC), summing to 56 s.", "r²SCAN relaxation (10 atoms, 384 k-points, 6 steps): 8 s on 16 vCPUs (AMD EPYC).", "r²SCAN single point with band energies (10 atoms, 440 k-points, bands at 387 k-points): 8 s on 16 vCPUs (AMD EPYC).", "r²SCAN single point with density of states (10 atoms, 196 k-points, 1,568-point k-mesh for the density of states): 9 s on 16 vCPUs (Intel Xeon).", "r²SCAN+SOC single point with density of states (10 atoms, 196 k-points, 1,568-point k-mesh for the density of states): 20 s on 16 vCPUs (AMD EPYC).", "Together these used 34 vCPU-minutes."]}}